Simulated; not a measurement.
{"formula": "SrSnO3", "space_group": "C222_1", "property": "refractive index and optical absorption", "method": {"name": "r²SCAN by independent particles, moved to HSE06's gap, without excitons, local fields, phonons or spin–orbit coupling", "program": "dft", "known_error": "In our tests on 54 crystals with direct gaps over 1.2 eV, it missed the refractive index measured below the gap by 3% on average, while Abbe numbers were about a quarter too high, and absorption near the edge was often only half the measured."}, "notes": ["The onsets share the error of HSE06's gap. In our tests on 31 oxides and halides of Zn, Cd, Ga, In, Ge, Sn or Sb, HSE06's gap was nearly always narrower than the measured one, by 0.55 eV on average.", "The remaining notes are on the crystal's structure and ground state.", "The gap in r²SCAN is typically 20 to 30% too narrow, by our tests."], "values": {"refractive_index_at_long_wavelengths": 1.88, "electronic_permittivity": 3.54, "refractive_index_at_589_nm": 1.91, "refractive_index_at_589_nm_by_polarisation": {"along a": 1.9, "along b": 1.9, "along c": 1.94}, "birefringence_at_long_wavelengths": 0.033, "birefringence_at_589_nm": 0.034, "abbe_number": 37, "onset_of_direct_absorption_at_1_per_μm_eV": 4.1, "onset_above_band_gap_eV": 0.38, "onset_of_direct_absorption_at_10_per_μm_eV": 5.22, "direct_absorption_at_589_nm_per_μm": 0, "efficiency_of_an_ideal_solar_cell_0.5_μm_thick_by_direct_absorption_percent": 0.1}, "structure": {"cell": {"a": 5.771, "b": 10.019, "c": 9.787}, "sites": [["Sr", "4a", 0.0493, 0, 0], ["Sr", "4b", 0, 0.3562, 0.25], ["Sn", "8c", 0.0541, 0.3312, 0.8892], ["O", "4a", 0.6132, 0, 0], ["O", "4b", 0, 0.8243, 0.25], ["O", "8c", 0.1436, 0.2478, 0.46], ["O", "8c", 0.2226, 0.4146, 0.712]], "relaxed_in": "r²SCAN", "starting_structure": "a calculated one from the Open Quantum Materials Database"}, "ground_state": {"method": "r²SCAN", "program": "dft", "energy_above_hull_meV_per_atom": 117, "magnetic_order": "none"}, "notes_on_the_results": {"notes": ["Every transition is moved up by 0.90 eV, which makes the least direct gap 3.72 eV, as in HSE06. That is also its band gap.", "The transition across r²SCAN's least direct gap, at Γ, is weak: its Kane energy 2|p|²/m is 0.30 eV, as a mean over polarisations (0.00 along a, 0.91 along b and 0.00 along c). The first transition at that point whose mean Kane energy is 1 eV or more lies 1.04 eV higher.", "Direct absorption that is under 1 per μm, but can still matter in a thick piece, begins at the least direct gap of 3.72 eV.", "Some polarisation reaches 1 per μm at 3.94 eV, and at 4.76 eV all of them do, a spread of 0.81 eV. By axis, it is first reached at 3.98 eV along a, 3.94 eV along b and 4.76 eV along c.", "Up to 11 eV, the mean ε₂, smoothed by 0.1 eV, has a peak of 4.5 at 8.9 eV.", "The remaining notes are on the crystal's structure and ground state.", "The crystal lies 117 meV per atom above another structure of this formula, a measured one (COD 9014162) in space group Pnma."]}, "run_times": {"this_property": ["HSE06 single point (20 atoms, 32 k-points): 29 s on 16 vCPUs (Intel Xeon).", "r²SCAN single point with independent-particle optics (20 atoms, 75 k-points, 165 bands, k·p interpolation between the k-points): 1.9 min on 4 vCPUs (Intel Xeon).", "r²SCAN single point with independent-particle optics (20 atoms, 75 k-points, 1 k-point for the optics, 52 empty bands): 48 s on 4 vCPUs (Intel Xeon).", "Together these used 19 vCPU-minutes."]}}